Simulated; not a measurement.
{"formula": "SrMg(CO3)2", "space_group": "R-3", "property": "effective masses", "method": {"name": "r²SCAN without spin–orbit coupling or phonons, as the bare bands' conductivity masses, averaged over each edge's carriers at 300 K", "program": "The DFT code and BoltzTraP2 26.3.1", "known_error": "We have no test on bands as narrow as its holes', whose masses depend strongly on the functional, and whose real carriers often hop as small polarons, while in our tests the electrons' masses of 12 semiconductors were 8% off HSE06's."}, "notes": ["A carrier's mass is the harmonic mean over directions.", "The distance to the next band is the least at one k-point, among the states within 0.1 eV of the edge.", "Coordinates of k are in the reciprocal axes of the conventional cell.", "The remaining notes are on the crystal's structure and ground state.", "The gap in r²SCAN is typically 20 to 30% too narrow, by our tests."], "structure": {"cell": {"a": 4.912, "c": 16.458}, "sites": [["Sr", "3a", 0, 0, 0], ["Mg", "3b", 0, 0, 0.5], ["C", "6c", 0, 0, 0.2397], ["O", "18f", 0.0469, 0.4406, 0.908]], "relaxed_in": "r²SCAN", "starting_structure": "a calculated one, made by putting other elements into a structure from the Materials Project or the Crystallography Open Database and relaxing it with the learned potential PET-OMat"}, "values": {"electron_mass_mₑ": 1.5, "electron_masses_by_direction_mₑ": {"in the ab plane": 1.3, "along c": 2.4}, "electron_density_of_states_mass_mₑ": 1.6, "effective_density_of_conduction_states_at_300_K_per_cm3": 5e+19, "conduction_bottom_at": "zone-boundary point k = (0, 0, 1.5)", "distance_to_the_next_conduction_band_eV": 0.13, "hole_mass_mₑ": 6.7, "hole_masses_by_direction_mₑ": {"in the ab plane": 4.7, "along c": 46}, "hole_density_of_states_mass_mₑ": 14, "effective_density_of_valence_states_at_300_K_per_cm3": 1.3e+21, "valence_top_at": "zone-boundary point k = (0, 0.5, 1)", "distance_to_the_next_valence_band_eV": 0.04}, "ground_state": {"method": "r²SCAN", "program": "dft", "energy_above_hull_meV_per_atom": 10, "magnetic_order": "none"}, "run_times": {"this_property": ["r²SCAN single point with band energies, 2 runs (10 atoms, 81 k-points): 8 s (bands at 46 k-points) and 10 s (bands at 114 k-points) on 4 vCPUs (AMD EPYC).", "r²SCAN single point with band energies, 3 runs (10 atoms, 81 k-points): from 8 s (bands at 289 k-points) to 9 s (bands at 320 k-points) on 16 vCPUs (AMD EPYC), summing to 26 s.", "BoltzTraP2, band interpolation and Boltzmann transport (10 atoms, 4 bands, 409 irreducible k-points): 9 s on 4 vCPUs (AMD EPYC).", "Together these used 8.7 vCPU-minutes."]}}